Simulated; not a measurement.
{"material": "amorphous B₂Sr₂O₅ on GaN", "family": "amorphous insulators on GaN and silicon carbide", "design": {"channel": "GaN", "host": "Sr", "guest": "B", "share": 0.5, "nitrogen": 0}, "what": "one cell of amorphous B₂Sr₂O₅", "formula": "Sr26B26O65", "method": "Quenched from the melt with the learned potential PET-MAD, which also gave the vibrations, and relaxed with its cell in r²SCAN (our DFT code). The gap with vibrations is from one snapshot, so its difference from the gap at rest is noisy. A gap is at Γ. It passes over one filled level for every 20 anions, and up to as many empty ones that are spread over fewer than ten atoms. The optical permittivity is from r²SCAN in VASP.", "check_against_measurements": {"summary": "Barriers for holes were compared with 18 photoemission values from three groups, mostly of simple oxides on GaN. A change of insulator within one group's values was 0.63 eV off, against 1.03 eV for predicting no change, but among the metal oxides alone it was hardly better than predicting no change. Barriers for electrons failed the same check (1.6 eV off, no better than no change), and oxynitrides, the interface's own dipole and the other properties are unchecked.", "properties": {"barrier for holes": {"bar": "missed, with an error in a change of 0.63 eV, where 0.5 was allowed and predicting no change gives 1.03", "least_change_taken_as_resolved": "0.65 eV"}}, "failed": {"barrier for electrons": "an error in a change of 1.63 eV, against a bar of 0.50 and 1.60 for predicting no change"}}, "known_limit": "Against 12 measured cases on GaN and SiC, ten of this method's conduction edges were within about 0.8 eV, as often high as low. MgO's was about 3 eV too low, and that of an oxide of Al and Ti 1.5 eV too high. So a change in the barrier for electrons between insulators was no better than predicting none.", "caveats": ["By our own rule, a cell is partly crystallised if its cations' strongest Bragg peak is over half a perfect crystal's. Glassy ones have 0.15 to 0.4 of it, and some lie between.", "The hybrid's gaps of these glasses can miss those of real films by about 2 eV either way. Silica's is 9.9 eV against a measured 8.9 (Afanas'ev and Stesmans, 2000), and MgO's barriers on GaN are 2.3 eV for holes and 0.1 for electrons, against a measured 1.2 and 2.8 (Supardan and colleagues, 2019)."], "quench_ps": 13.8, "partly_crystallised": false, "density_g_cm3": 3.256, "optical_permittivity_zz": 2.499, "gap_ev": {"r2scan": 3.97, "hse06": 4.994, "dielectric_dependent_pbe0": 7.141, "dielectric_dependent_pbe0_with_vibrations": 6.874}, "cations": {"B": {"anions_around": 2.923, "median_bond_angstrom": 1.377}, "Sr": {"anions_around": 6.846, "median_bond_angstrom": 2.576}}, "largest_force_left_ev_angstrom": 0.057, "structure_from_learned_potential": {"lattice_angstrom": [[12.492, 0.0, 0.0], [0.0, 12.492, 0.0], [0.0, 0.0, 12.492]], "sites_fractional": [["O", 0.7122, 0.5463, 0.8691], ["O", 0.4741, 0.445, 0.6735], ["Sr", 0.1033, 0.4889, 0.2854], ["O", 0.4202, 0.7682, 0.9848], ["B", 0.1031, 0.0351, 0.1443], ["B", 0.7116, 0.9165, 0.248], ["B", 0.679, 0.3786, 0.1726], ["B", 0.2498, 0.1071, 0.5393], ["O", 0.1948, 0.3155, 0.3844], ["Sr", 0.363, 0.3472, 0.5154], ["O", 0.4359, 0.6295, 0.8547], ["B", 0.5442, 0.6094, 0.1172], ["Sr", 0.1099, 0.0074, 0.3831], ["O", 0.2008, 0.4478, 0.5895], ["B", 0.6578, 0.3825, 0.4928], ["Sr", 0.368, 0.1051, 0.2609], ["B", 0.7567, 0.4675, 0.8049], ["O", 0.1294, 0.7137, 0.0133], ["O", 0.0902, 0.812, 0.6346], ["B", 0.7385, 0.3685, 0.3174], ["O", 0.4724, 0.7518, 0.6185], ["B", 0.0134, 0.3924, 0.039], ["O", 0.9376, 0.1635, 0.4234], ["B", 0.3899, 0.223, 0.9889], ["O", 0.9151, 0.1716, 0.748], ["O", 0.0853, 0.3667, 0.9605], ["B", 0.915, 0.1245, 0.8509], ["Sr", 0.8871, 0.2437, 0.1366], ["O", 0.8369, 0.8865, 0.7214], ["O", 0.9307, 0.6147, 0.2318], ["O", 0.876, 0.3139, 0.5245], ["O", 0.8114, 0.6585, 0.3887], ["O", 0.042, 0.4753, 0.4825], ["B", 0.872, 0.6384, 0.3096], ["O", 0.8436, 0.4946, 0.74], ["O", 0.306, 0.1731, 0.9381], ["O", 0.3946, 0.2204, 0.099], ["O", 0.1902, 0.0669, 0.2055], ["O", 0.7604, 0.9425, 0.3361], ["B", 0.6974, 0.0469, 0.1063], ["Sr", 0.1831, 0.2468, 0.0802], ["Sr", 0.9238, 0.9587, 0.0263], ["Sr", 0.4426, 0.9239, 0.5149], ["Sr", 0.5154, 0.7984, 0.7925], ["O", 0.6611, 0.727, 0.651], ["O", 0.4845, 0.9879, 0.7129], ["O", 0.597, 0.7901, 0.4816], ["O", 0.2038, 0.5708, 0.4433], ["Sr", 0.6696, 0.1348, 0.3545], ["O", 0.7717, 0.4264, 0.2186], ["Sr", 0.6561, 0.2181, 0.9487], ["B", 0.2558, 0.7924, 0.3796], ["Sr", 0.7757, 0.8691, 0.5217], ["O", 0.722, 0.3628, 0.8111], ["O", 0.0219, 0.1077, 0.1259], ["O", 0.6453, 0.454, 0.5798], ["O", 0.1411, 0.0954, 0.5599], ["O", 0.944, 0.9829, 0.4893], ["Sr", 0.7926, 0.557, 0.0578], ["B", 0.8731, 0.2578, 0.4339], ["O", 0.7479, 0.9446, 0.1424], ["Sr", 0.809, 0.6961, 0.7812], ["O", 0.7846, 0.0882, 0.5098], ["B", 0.74, 0.9089, 0.7657], ["O", 0.5294, 0.5661, 0.2152], ["O", 0.6387, 0.3234, 0.2621], ["O", 0.0356, 0.3734, 0.1456], ["O", 0.2939, 0.0462, 0.4572], ["Sr", 0.3323, 0.618, 0.5847], ["O", 0.6263, 0.2815, 0.4944], ["O", 0.4296, 0.913, 0.199], ["O", 0.4857, 0.5217, 0.5004], ["B", 0.8862, 0.0731, 0.4755], ["B", 0.0123, 0.7511, 0.6188], ["O", 0.9335, 0.72, 0.9625], ["O", 0.7272, 0.1361, 0.1583], ["B", 0.5325, 0.4772, 0.5894], ["O", 0.1901, 0.8208, 0.3086], ["O", 0.4621, 0.5856, 0.0387], ["O", 0.7128, 0.4337, 0.4079], ["O", 0.5188, 0.0041, 0.3429], ["Sr", 0.9393, 0.3469, 0.8362], ["B", 0.5811, 0.0364, 0.7318], ["B", 0.5783, 0.7516, 0.5837], ["Sr", 0.8613, 0.5142, 0.5448], ["B", 0.274, 0.3294, 0.3093], ["B", 0.0327, 0.7148, 0.9875], ["B", 0.1483, 0.5011, 0.5066], ["O", 0.9073, 0.4141, 0.0116], ["O", 0.6444, 0.3867, 0.0736], ["O", 0.6978, 0.8575, 0.8532], ["Sr", 0.5317, 0.4606, 0.8649], ["B", 0.5148, 0.9279, 0.2638], ["O", 0.975, 0.0346, 0.8657], ["O", 0.9288, 0.6949, 0.6062], ["Sr", 0.7397, 0.2177, 0.6572], ["O", 0.2566, 0.3856, 0.2163], ["O", 0.6291, 0.0393, 0.0247], ["O", 0.6312, 0.6662, 0.0866], ["Sr", 0.2617, 0.8361, 0.1112], ["O", 0.859, 0.1735, 0.9335], ["B", 0.4349, 0.663, 0.9573], ["Sr", 0.0077, 0.9963, 0.6818], ["O", 0.6763, 0.9815, 0.705], ["O", 0.8159, 0.2827, 0.3414], ["Sr", 0.5888, 0.8505, 0.045], ["Sr", 0.085, 0.2867, 0.5387], ["O", 0.5909, 0.1388, 0.7673], ["O", 0.0965, 0.9334, 0.1052], ["Sr", 0.448, 0.3924, 0.1718], ["Sr", 0.3935, 0.1634, 0.772], ["Sr", 0.6059, 0.6227, 0.3775], ["O", 0.3082, 0.1807, 0.5974], ["O", 0.3769, 0.2912, 0.3302], ["O", 0.4642, 0.2813, 0.928], ["O", 0.3256, 0.7752, 0.45], ["O", 0.6092, 0.8668, 0.2424]]}, "structure_after_r2scan": {"lattice_angstrom": [[12.327, 0.139, 0.19], [0.139, 11.945, 0.178], [0.19, 0.178, 12.472]], "sites_fractional": [["O", 0.7176, 0.5557, 0.87], ["O", 0.4693, 0.4351, 0.6819], ["Sr", 0.1118, 0.5267, 0.2579], ["O", 0.4065, 0.7727, 0.9892], ["B", 0.1105, 0.0087, 0.1636], ["B", 0.7203, 0.9041, 0.2467], ["B", 0.6794, 0.3871, 0.1679], ["B", 0.2498, 0.1175, 0.5396], ["O", 0.1969, 0.3574, 0.3689], ["Sr", 0.3637, 0.3701, 0.484], ["O", 0.4071, 0.6389, 0.8497], ["B", 0.5235, 0.6046, 0.1193], ["Sr", 0.1486, 0.9352, 0.4213], ["O", 0.1931, 0.4583, 0.5914], ["B", 0.6491, 0.3801, 0.4888], ["Sr", 0.3649, 0.0941, 0.2676], ["B", 0.7638, 0.4742, 0.8049], ["O", 0.1229, 0.6615, 0.0803], ["O", 0.1065, 0.8124, 0.6125], ["B", 0.732, 0.3775, 0.3134], ["O", 0.498, 0.7426, 0.6452], ["B", 0.0155, 0.4014, 0.0347], ["O", 0.9465, 0.1721, 0.4155], ["B", 0.3907, 0.2182, 0.9818], ["O", 0.9084, 0.1693, 0.7533], ["O", 0.092, 0.3755, 0.9567], ["B", 0.9183, 0.1163, 0.8554], ["Sr", 0.898, 0.2393, 0.1427], ["O", 0.8159, 0.9032, 0.716], ["O", 0.9211, 0.6372, 0.2183], ["O", 0.8786, 0.3286, 0.5141], ["O", 0.8052, 0.674, 0.3835], ["O", 0.0515, 0.5238, 0.4721], ["B", 0.865, 0.6576, 0.3009], ["O", 0.8531, 0.5015, 0.739], ["O", 0.3096, 0.1852, 0.9189], ["O", 0.3872, 0.1924, 0.0906], ["O", 0.1916, 0.019, 0.2367], ["O", 0.7711, 0.94, 0.3279], ["B", 0.702, 0.0411, 0.1043], ["Sr", 0.1838, 0.2435, 0.0729], ["Sr", 0.9349, 0.9531, 0.0353], ["Sr", 0.4411, 0.9134, 0.5196], ["Sr", 0.4768, 0.8374, 0.8032], ["O", 0.6922, 0.6946, 0.6261], ["O", 0.4517, 0.0225, 0.7035], ["O", 0.5962, 0.7845, 0.4846], ["O", 0.2382, 0.5929, 0.4619], ["Sr", 0.6721, 0.1314, 0.3528], ["O", 0.7642, 0.4442, 0.2162], ["Sr", 0.6654, 0.2194, 0.944], ["B", 0.2461, 0.7047, 0.417], ["Sr", 0.7808, 0.8638, 0.5121], ["O", 0.7259, 0.367, 0.8096], ["O", 0.0432, 0.0984, 0.1335], ["O", 0.646, 0.4363, 0.5875], ["O", 0.1432, 0.0911, 0.5659], ["O", 0.9563, 0.9776, 0.4788], ["Sr", 0.7949, 0.5703, 0.0547], ["B", 0.8763, 0.2668, 0.4267], ["O", 0.7494, 0.9296, 0.137], ["Sr", 0.8129, 0.706, 0.7783], ["O", 0.7951, 0.0903, 0.5054], ["B", 0.7128, 0.9123, 0.7559], ["O", 0.4865, 0.5647, 0.2149], ["O", 0.6375, 0.3261, 0.2568], ["O", 0.0346, 0.3849, 0.1423], ["O", 0.3057, 0.0536, 0.4646], ["Sr", 0.3451, 0.6176, 0.635], ["O", 0.6123, 0.2774, 0.485], ["O", 0.4382, 0.8916, 0.2126], ["O", 0.4917, 0.5292, 0.513], ["B", 0.8988, 0.0742, 0.4659], ["B", 0.0223, 0.7573, 0.6031], ["O", 0.9495, 0.723, 0.9894], ["O", 0.7344, 0.1304, 0.156], ["B", 0.5341, 0.471, 0.5983], ["O", 0.1953, 0.7314, 0.3248], ["O", 0.4583, 0.5805, 0.0267], ["O", 0.6994, 0.442, 0.4044], ["O", 0.5257, 0.9955, 0.3456], ["Sr", 0.9531, 0.348, 0.8321], ["B", 0.5569, 0.0506, 0.7186], ["B", 0.5962, 0.7358, 0.5871], ["Sr", 0.8467, 0.5344, 0.543], ["B", 0.273, 0.3461, 0.287], ["B", 0.0368, 0.6933, 0.0361], ["B", 0.1532, 0.5252, 0.5099], ["O", 0.9083, 0.4192, 0.0051], ["O", 0.6504, 0.3927, 0.0675], ["O", 0.6723, 0.8555, 0.8454], ["Sr", 0.5377, 0.4729, 0.8656], ["B", 0.5232, 0.912, 0.2739], ["O", 0.9801, 0.0204, 0.8637], ["O", 0.9306, 0.7134, 0.6], ["Sr", 0.7416, 0.2277, 0.6523], ["O", 0.258, 0.3948, 0.1881], ["O", 0.6313, 0.0385, 0.0258], ["O", 0.6187, 0.6571, 0.1012], ["Sr", 0.2641, 0.8061, 0.1511], ["O", 0.8707, 0.1663, 0.9444], ["B", 0.4179, 0.6655, 0.9538], ["Sr", 0.0004, 0.0004, 0.6762], ["O", 0.6365, 0.9691, 0.6884], ["O", 0.8139, 0.29, 0.3368], ["Sr", 0.5781, 0.8486, 0.0519], ["Sr", 0.0916, 0.2951, 0.522], ["O", 0.588, 0.1487, 0.7588], ["O", 0.0987, 0.9069, 0.1172], ["Sr", 0.4498, 0.3765, 0.1419], ["Sr", 0.3935, 0.223, 0.7498], ["Sr", 0.5943, 0.6364, 0.3563], ["O", 0.2909, 0.2127, 0.5819], ["O", 0.3719, 0.2927, 0.3093], ["O", 0.4697, 0.2924, 0.9396], ["O", 0.3038, 0.7763, 0.4751], ["O", 0.6203, 0.8461, 0.2527]]}, "run_times": ["r²SCAN and HSE06 on the channel's crystal in our DFT code (4 atoms): 11 s on 16 vCPUs (Intel Xeon).", "melt, quench and vibrations of the glass with PET-MAD, 6 runs (117 atoms): 2,378 to 2,568 s each on 4 vCPUs (AMD EPYC).", "r²SCAN relaxation of the glass in our DFT code, 6 runs (117 atoms): 240 to 799 s each on 16 vCPUs (AMD EPYC, Intel Xeon).", "levels of the glass in our DFT code, once with HSE06 and twice with dielectric-dependent PBE0, 6 runs (117 atoms): 255 to 711 s each on 16 vCPUs (AMD EPYC, Intel Xeon).", "melt and quench of the insulator on the channel with PET-MAD, 10 runs (294 atoms): 847 to 1,697 s each on 16 vCPUs (AMD EPYC, Intel Xeon).", "r²SCAN relaxation of the stack in our DFT code, 10 runs (384 atoms): 709 to 1,377 s each on 16 vCPUs (Intel Xeon)."]}